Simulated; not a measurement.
{"material": "amorphous Zn₅₇Zr₂₇W₁₀Ga₆ oxide", "family": "amorphous oxide semiconductors", "design": {"base": "Zn", "second": "Ga", "second_percent": 6, "third": "W", "third_percent": 10, "fourth": "Zr", "fourth_percent": 27}, "nominal_atomic_percent": {"Ga": 2.4, "O": 60.0, "W": 4.0, "Zn": 22.8, "Zr": 10.8}, "method": "One cell of this glass, which learned potentials quenched from the melt and DFT then relaxed. One cell's values scatter about the glass's. Springs kept the hot anions from pairing. So fast a quench leaves more disorder than a real glass has, and the composition may really crystallise or unmix. VASP then calculated the cells in r²SCAN+rVV10 at one k-point, without spin. A cell counts as relaxed if no force is over 0.15 eV/Å. A learned potential proposes how the ions follow a strain or a field, and directions in which it slides are pinned. That can leave one cell's modulus a fifth too high. The moduli are Voigt's averages, an upper bound. Neighbours are counted within 1.32 times the cation's usual distance to its three nearest anions, and their means are over the cations. The mean bond length averages each kind of bond's median. The formation energy is from the elements' crystals and molecules, whose runs had their own cutoff and k-meshes, with no correction. The electrons' responses are plain r²SCAN's. The spectrum is of independent electrons on a finer mesh, with the empty bands raised by HSE06's shift. Tauc's line is fitted where α is 30,000 to 200,000 per cm, and no gap is given where it ends well below the cells' lowest transitions. The index is at 633 nm, from ε∞ in a finite field, with that spectrum's dispersion.", "check_against_measurements": {"summary": "Against measurements on dense films and bulk glasses of oxides and oxynitrides, this method's mean error, and its root-mean-square error in a change, were: density 1% low and 5% (45 cases); Young's modulus 18% low and 21% (29 cases); index 1% high and 3% (34 cases); dielectric constant κ 3% low and 37% (76 cases); Tauc gap 13% low and 23% (31 cases, and 1 with no value). Over amorphous materials of all sorts, they were 1% high and 2% for 50 bond lengths, and 1% high and 13% for 53 coordination numbers. No formation energy or thermal conductivity was compared.", "properties": {"density": {"bar": "met", "least_change_taken_as_resolved": "12%"}, "Young's modulus": {"bar": "missed, with an error in a change of 21% (23% among films), against a bar of 11% and 64% for predicting no change", "least_change_taken_as_resolved": "26%"}, "refractive index": {"bar": "missed, with an error in a change of 4.1% among films, against a bar of 3.5% and 19% for predicting no change", "least_change_taken_as_resolved": "7%"}, "dielectric constant κ": {"bar": "missed, with an error in a change of 37% (45% among films), against a bar of 15% and 90% for predicting no change", "least_change_taken_as_resolved": "57%"}, "mean bond length": {"bar": "missed, with an error in a change of 2.7% among films, against a bar of 2% and 22% for predicting no change", "least_change_taken_as_resolved": "4%"}, "mean coordination number": {"bar": "missed, with an error in a change of 13% (15% among films), against a bar of 10% and 69% for predicting no change", "least_change_taken_as_resolved": "17%"}}}, "atoms_in_the_cell": {"Ga": 2, "O": 60, "W": 4, "Zn": 23, "Zr": 11}, "density_g_per_cm3": 5.766, "youngs_modulus_gpa": 97.225, "mean_coordination": 5.025, "mean_bond_length_angstrom": 2.022, "formation_energy_ev_per_atom": -2.368, "static_dielectric_constant": 15.839, "refractive_index": 2.06, "bulk_modulus_gpa": 98.907, "shear_modulus_gpa": 36.382, "electronic_dielectric_constant": 4.08, "hse06_gap_between_levels_at_gamma_ev": 4.065, "failures": [], "structure_from_the_learned_potential": {"cubic_cell_side_angstrom": 10.805, "positions_angstrom": {"Ga": [[3.428, 3.639, 3.328], [7.285, 0.697, 0.126]], "O": [[8.72, 4.887, 6.973], [5.782, 8.496, 9.847], [10.343, 3.497, 9.125], [8.367, 5.066, 9.98], [2.291, 2.77, 10.222], [3.351, 10.629, 9.127], [2.999, 8.302, 10.662], [7.976, 2.416, 0.469], [6.899, 8.049, 3.139], [7.492, 2.554, 8.446], [3.635, 0.93, 6.46], [3.816, 3.261, 8.325], [2.498, 5.566, 9.872], [5.553, 5.149, 9.182], [3.228, 0.61, 0.968], [7.377, 6.59, 1.04], [0.952, 4.912, 7.483], [2.96, 4.008, 1.558], [6.179, 3.764, 5.883], [4.353, 8.865, 1.875], [8.665, 10.793, 1.479], [3.424, 4.439, 4.948], [0.722, 4.814, 3.942], [5.454, 6.262, 6.495], [4.987, 10.577, 3.926], [10.759, 9.833, 7.378], [4.64, 6.177, 0.652], [5.082, 2.74, 3.163], [10.787, 1.85, 3.033], [8.491, 10.239, 4.15], [3.168, 9.176, 5.499], [6.025, 0.047, 1.358], [9.015, 8.589, 10.737], [0.013, 9.333, 2.105], [8.074, 7.13, 8.482], [2.611, 1.96, 3.174], [0.383, 0.685, 0.358], [2.522, 7.774, 7.677], [1.827, 6.838, 1.844], [6.356, 5.2, 3.194], [0.333, 7.833, 4.834], [8.104, 6.461, 4.84], [8.616, 4.514, 2.303], [8.032, 9.66, 7.453], [7.542, 2.105, 3.488], [0.028, 6.274, 10.346], [0.793, 10.52, 5.036], [6.194, 0.663, 6.017], [1.322, 2.544, 6.199], [0.444, 9.225, 9.953], [0.605, 1.324, 8.413], [5.86, 0.463, 9.601], [4.077, 6.658, 3.359], [10.742, 7.379, 7.938], [9.117, 1.581, 6.621], [0.282, 3.685, 1.14], [5.295, 9.238, 6.931], [5.572, 3.402, 0.48], [9.532, 6.959, 2.576], [8.865, 0.107, 9.765]], "W": [[10.094, 9.987, 0.654], [7.769, 6.508, 3.099], [4.541, 10.425, 5.71], [3.658, 7.228, 1.749]], "Zn": [[9.347, 6.749, 0.632], [6.888, 3.682, 9.813], [4.262, 7.588, 7.044], [1.522, 10.805, 9.45], [5.076, 4.393, 7.321], [9.089, 1.059, 3.196], [7.862, 3.223, 6.6], [1.517, 4.466, 5.608], [0.518, 6.601, 3.391], [1.33, 1.511, 4.478], [5.097, 5.45, 4.718], [10.269, 3.76, 3.044], [1.326, 5.227, 0.748], [6.048, 2.184, 4.813], [6.789, 9.949, 2.937], [0.137, 0.837, 6.513], [7.427, 6.335, 6.668], [4.35, 1.356, 8.483], [4.417, 0.967, 2.453], [6.418, 9.758, 8.45], [9.38, 3.858, 0.336], [10.233, 9.391, 4.043], [8.015, 0.002, 5.932]], "Zr": [[9.298, 1.775, 8.683], [9.416, 8.836, 8.598], [1.563, 3.15, 8.236], [1.659, 7.392, 9.481], [9.869, 5.485, 8.424], [1.66, 2.078, 1.287], [3.915, 4.199, 10.418], [6.852, 3.417, 2.15], [1.237, 8.745, 6.285], [4.373, 9.966, 10.787], [6.647, 6.686, 10.034]]}}, "structure_relaxed_by_dft": {"cubic_cell_side_angstrom": 10.773, "positions_angstrom": {"Ga": [[3.388, 3.669, 3.332], [7.269, 0.694, 0.125]], "O": [[8.71, 4.86, 6.925], [5.786, 8.478, 9.811], [10.292, 3.497, 9.1], [8.315, 5.051, 9.944], [2.284, 2.758, 10.197], [3.349, 10.585, 9.079], [3.02, 8.262, 10.628], [7.968, 2.413, 0.466], [6.862, 8.023, 3.137], [7.449, 2.528, 8.393], [3.595, 0.938, 6.435], [3.798, 3.24, 8.297], [2.495, 5.544, 9.837], [5.525, 5.122, 9.139], [3.211, 0.607, 0.953], [7.353, 6.57, 1.055], [0.956, 4.917, 7.467], [2.95, 4.029, 1.549], [6.159, 3.761, 5.845], [4.339, 8.858, 1.875], [8.643, 10.762, 1.495], [3.427, 4.432, 4.982], [0.803, 4.785, 3.892], [5.448, 6.25, 6.481], [4.98, 10.56, 3.914], [10.76, 9.813, 7.394], [4.662, 6.166, 0.628], [5.053, 2.759, 3.145], [10.753, 1.85, 3.039], [8.452, 10.191, 4.143], [3.139, 9.158, 5.474], [6.003, 0.045, 1.351], [8.99, 8.556, 10.717], [0.041, 9.296, 2.124], [8.056, 7.109, 8.448], [2.606, 1.963, 3.164], [0.389, 0.674, 0.365], [2.52, 7.747, 7.66], [1.814, 6.843, 1.808], [6.335, 5.191, 3.187], [0.32, 7.773, 4.823], [8.097, 6.451, 4.845], [8.596, 4.516, 2.328], [8.024, 9.642, 7.421], [7.499, 2.083, 3.484], [0.018, 6.243, 10.305], [0.761, 10.468, 5.016], [6.152, 0.681, 6.034], [1.309, 2.542, 6.19], [0.446, 9.183, 9.941], [0.59, 1.334, 8.409], [5.839, 0.471, 9.569], [4.049, 6.622, 3.335], [10.719, 7.363, 7.907], [9.096, 1.585, 6.59], [0.277, 3.668, 1.136], [5.286, 9.208, 6.9], [5.559, 3.381, 0.482], [9.515, 6.951, 2.576], [8.847, 0.095, 9.74]], "W": [[10.071, 9.948, 0.672], [7.754, 6.486, 3.102], [4.512, 10.394, 5.691], [3.654, 7.217, 1.72]], "Zn": [[9.314, 6.721, 0.637], [6.865, 3.651, 9.772], [4.262, 7.565, 7.05], [1.512, 10.745, 9.385], [5.046, 4.374, 7.279], [9.065, 1.052, 3.208], [7.848, 3.207, 6.536], [1.514, 4.481, 5.611], [0.548, 6.582, 3.357], [1.34, 1.483, 4.47], [5.093, 5.456, 4.706], [10.248, 3.757, 3.046], [1.328, 5.205, 0.749], [5.981, 2.172, 4.8], [6.765, 9.92, 2.939], [0.148, 0.831, 6.499], [7.414, 6.339, 6.66], [4.352, 1.347, 8.424], [4.4, 0.979, 2.437], [6.404, 9.74, 8.412], [9.362, 3.858, 0.322], [10.176, 9.322, 4.027], [7.971, 0.02, 5.908]], "Zr": [[9.257, 1.771, 8.652], [9.382, 8.813, 8.579], [1.558, 3.143, 8.219], [1.649, 7.362, 9.459], [9.833, 5.474, 8.384], [1.644, 2.062, 1.288], [3.908, 4.181, 10.384], [6.828, 3.412, 2.155], [1.223, 8.692, 6.272], [4.362, 9.942, 10.75], [6.608, 6.652, 10.024]]}}, "run_times": ["melt and quench on the learned potential PET-MAD-S 1.6 (with VASP's single points, to correct its pressure), 6 runs (100 atoms): 2,185 to 4,380 s each on 16 vCPUs (AMD EPYC, Intel Xeon).", "r²SCAN+rVV10 relaxation in VASP, 6 runs (100 atoms): 610 to 4,135 s each on 16 vCPUs (AMD EPYC, Intel Xeon).", "r²SCAN response to a field in VASP, 4 runs (100 atoms): 3,077 to 3,407 s each on 16 vCPUs (AMD EPYC).", "r²SCAN+rVV10 force constants in VASP, 4 runs (100 atoms): 1,329 to 1,534 s each on 16 vCPUs (AMD EPYC).", "r²SCAN+rVV10 elastic constants in VASP, 6 runs (100 atoms): 1,579 to 2,533 s each on 16 vCPUs (AMD EPYC, Intel Xeon).", "HSE06 levels in VASP, 4 runs (100 atoms): 243 to 505 s each on 16 vCPUs (AMD EPYC, Intel Xeon).", "r²SCAN optical spectrum in VASP, 4 runs (100 atoms): 1,428 to 1,781 s each on 16 vCPUs (AMD EPYC)."]}